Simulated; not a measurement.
{"formula": "ZrTi2Pd4Sb4", "space_group": "I-42m", "property": "orbital make-up of the electronic states", "method": {"name": "r²SCAN, with Löwdin's projections of the states", "program": "our DFT code", "known_error": "In our tests on 61 crystals, our DFT code and VASP agreed within 0.05 eV on a centre and 1 point on a share nine times in ten, but another choice of orbitals often changes a share by 10 to 60% of itself, and typically moves a centre by 0.1 eV, or by 0.3 for an early metal's d and 0.7 for a metal's p."}, "notes": ["Our DFT code projects the states on free atoms' orbitals, made orthogonal by Löwdin's method, and our own script averages over energy, so counts and shares are approximate.", "A shell's centre is the mean energy of the middle 80% of its filled states, over all its element's atoms, and its marks are the means around their 10% and 90% points. Its count includes its share of the bonds, so a formally empty shell has one too.", "Energies are from the valence-band top, and states are counted down to −12 eV, or −17 for Zr 4d, Ti 3d, Sb 5s and Sb 5p. A shell may have gaps between its marks, so its centre is a mean and needn't be a level. Weight in a distant band can pull a mark far out, and the centre too.", "The shares of the highest filled and the lowest empty state are means over any states that are degenerate with them. Those within 0.3 eV can differ, since a flatter band nearby can outweigh that state.", "The rest of the states lies in shells that aren't named, such as most elements' outer s, or in no orbital, as between the atoms. Most metals' empty p shells aren't projected on, so their neighbours' counts and shares take in part of that weight.", "These states are calculated without spin–orbit coupling, which would split Sb 5p."], "caution": "The crystal's structure or ground state is in some doubt; see the notes after the results.", "structure": {"cell": {"a": 6.244, "c": 12.281}, "sites": [["Zr", "2a", 0, 0, 0], ["Ti", "4d", 0, 0.5, 0.25], ["Pd", "8i", 0.2415, 0.2415, 0.1325], ["Sb", "4c", 0, 0.5, 0], ["Sb", "4e", 0, 0, 0.2607]], "relaxed_in": "r²SCAN", "starting_structure": "a calculated one from the Open Quantum Materials Database"}, "values": {"filled_shells": {"Zr 4d": {"electrons_per_atom": 3.0, "centre_eV": -2.32, "lower_mark_eV": -6.1, "upper_mark_eV": -0.3}, "Ti 3d": {"electrons_per_atom": 2.8, "centre_eV": -1.75, "lower_mark_eV": -4.7, "upper_mark_eV": -0.3}, "Pd 4d": {"electrons_per_atom": 9.2, "centre_eV": -3.82, "lower_mark_eV": -5.0, "upper_mark_eV": -2.2}, "Sb 5s": {"electrons_per_atom": 1.6, "centre_eV": -9.58, "lower_mark_eV": -10.4, "upper_mark_eV": -4.9}, "Sb 5p": {"electrons_per_atom": 3.7, "centre_eV": -2.88, "lower_mark_eV": -5.2, "upper_mark_eV": -0.6}}, "shares_within_0.3_eV_of_the_valence_band_top_percent": {"Ti 3d": 45, "Sb 5p": 27, "Zr 4d": 15, "Pd 4d": 7, "Sb 5s": 1, "the rest": 6}, "shares_within_0.3_eV_of_the_conduction_band_bottom_percent": {"Ti 3d": 66, "Pd 4d": 13, "Sb 5p": 10, "Zr 4d": 7, "Sb 5s": 1, "the rest": 3}, "shares_of_the_highest_filled_state_percent": {"Ti 3d": 62, "Zr 4d": 24, "Sb 5p": 7, "Pd 4d": 2, "the rest": 5}, "shares_of_the_lowest_empty_state_percent": {"Ti 3d": 59, "Pd 4d": 18, "Sb 5p": 14, "Zr 4d": 4, "Sb 5s": 1, "the rest": 4}}, "ground_state": {"method": "r²SCAN", "program": "our DFT code", "energy_above_hull_meV_per_atom": 9, "magnetic_order": "none"}, "notes_on_the_results": {"notes": ["The remaining notes are on the crystal's structure and ground state.", "Without spin–orbit coupling, a narrow gap in r²SCAN of a compound of Sb, Te, Hg or Tl can be too wide as well as too narrow."]}, "run_times": {"this_property": ["Our DFT code, r²SCAN single point with density of states (11 atoms, 6×6×6 k-mesh, 10×10×10 k-mesh for the density of states): 38 s on 16 vCPUs (AMD EPYC)."]}}